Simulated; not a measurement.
{"formula": "Nb3MoGa2C2", "space_group": "P3m1", "property": "plasma frequency and Fermi velocity", "method": {"name": "r²SCAN", "program": "The DFT code and BoltzTraP2 26.3.1", "known_error": "In our tests on 28 metals, its plasma frequencies missed the measured ones by 13% in the median and were mostly too high, most of all in the magnets Fe and FeSn, at 1.7 and 2.6 times the measured."}, "notes": ["BoltzTraP2 interpolated the bands from 181 irreducible k-points. The sums over the Fermi surface are at 300 K, without spin–orbit coupling. The plasma frequency is Drude's, unscreened. All electrons are taken to have one mean free path λ, which isn't calculated. Correlations that make electrons heavier are left out."], "values": {"plasma_frequency_eV": 4.14, "rms_fermi_velocity_1e5_m_per_s": 4.77, "resistivity_times_mean_free_path_1e-16_ohm_m2": 15.5, "lowest_plasma_frequency_eV": 1.85, "highest_plasma_frequency_eV": 4.9, "resistivity_times_mean_free_path_along_best_axis_1e-16_ohm_m2": 11.4, "resistivity_times_mean_free_path_along_worst_axis_1e-16_ohm_m2": 55.4}, "structure": {"cell": {"a": 3.13, "c": 13.32}, "sites": [["Nb", "1a", 0, 0, 0], ["Nb", "1a", 0, 0, 0.3244], ["Nb", "1b", "1/3", "2/3", 0.5082], ["Mo", "1b", "1/3", "2/3", 0.8242], ["Ga", "1a", 0, 0, 0.67], ["Ga", "1b", "1/3", "2/3", 0.1624], ["C", "1c", "2/3", "1/3", 0.4162], ["C", "1c", "2/3", "1/3", 0.9075]], "relaxed_in": "r²SCAN", "starting_structure": "a calculated one from the Open Quantum Materials Database"}, "ground_state": {"method": "r²SCAN", "program": "dft", "energy_above_hull_meV_per_atom": 40, "magnetic_order": "none"}, "notes_on_the_results": {"notes": ["The plasma frequency is 4.90 eV in the ab plane and 1.85 along c, with a root mean square of 4.14. On their own k-mesh, these sums have 0.41 states per eV and atom at the Fermi level.", "The resistivity times λ is 11.4 × 10⁻¹⁶ Ω m² in the ab plane and 55.4 along c, with a harmonic mean of 15.5."]}, "run_times": {"this_property": ["r²SCAN single point with band energies, 2 runs (8 atoms, 441 k-points): 19 s (bands at 100 k-points) and 28 s (bands at 181 k-points) on 4 vCPUs (AMD EPYC).", "r²SCAN single point with band energies (8 atoms, 441 k-points, bands at 320 k-points): 18 s on 16 vCPUs (AMD EPYC).", "BoltzTraP2, band interpolation and Boltzmann transport, 2 runs (8 atoms, 5 bands): 4 s (100 irreducible k-points) and 5 s (181 irreducible k-points) on 4 vCPUs (AMD EPYC).", "Together these used 8.5 vCPU-minutes."]}}